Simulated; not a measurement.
{"formula": "Cs4AmO6", "space_group": "R-3c", "property": "refractive index and optical absorption", "method": {"name": "r²SCAN by independent particles, moved to HSE06's gap, without excitons, local fields, phonons or spin–orbit coupling", "program": "dft", "known_error": "We have no test on magnets, and in our tests on 54 other crystals with direct gaps over 1.2 eV, it missed the refractive index measured below the gap by 3% on average."}, "notes": ["In a magnet one shift for all transitions is crude, and those within an ion's own shell, which colour many such crystals, are missing. With Am, spin–orbit coupling could lower the edge by anything from almost nothing to about 1.2 eV, and no value from this spectrum is corrected for that. If p, d or f levels of Am form a band edge, spin–orbit coupling mixes them, which can brighten a weak or forbidden transition, though not one that parity forbids, and can shrink the spread between polarisations. r²SCAN misplaces the f levels of Am, so the transitions from or to them are unreliable.", "Spin–orbit coupling, which is left out, splits a partly filled f shell, and may change the gap and this spectrum markedly.", "The onsets share the error of HSE06's gap. We have no test on such magnets, and in our tests on four magnetic dioxides of actinides HSE06 missed the measured gap by 0.3 eV on average.", "The remaining notes are on the crystal's structure and ground state.", "Nearly all the compounds of Am from which the hull is built are copies of like elements' compounds, so a missing competing phase is likelier than usual.", "A partly filled 5f shell has several states in r²SCAN, and a calculation can end in one that is up to 0.1 eV per atom above the lowest, with another gap and another ranking of the magnetic orders. In our tests against measurement, r²SCAN bound trivalent americium too weakly, by about 0.8 eV for each Am atom, and tetravalent by 0.4. So it can make americium divalent where it really isn't.", "The ground state's moments on americium are the spins alone, without the orbital moments that spin–orbit coupling brings. In trivalent americium, the usual kind, the orbital moment cancels the spin, so americium may really have no moment.", "r²SCAN puts the filled 5f levels of americium too high and the empty ones too low, so the real gap may be much wider than r²SCAN's, as it was by 1.5 to 2 eV in our tests of three dioxides.", "With spin–orbit coupling a gap in r²SCAN is usually too narrow, so it needn't be nearer the real one than the gap without.", "r²SCAN can choose the wrong magnetic order, or give one to a crystal that really has none."], "caution": "The crystal's structure or ground state is in some doubt; see the notes after the results.", "structure": {"cell": {"a": 11.207, "c": 14.593}, "sites": [["Cs", "6a", 0, 0, 0.25], ["Cs", "18e", 0.3547, 0, 0.25], ["Am", "6b", 0, 0, 0], ["O", "36f", 0.0106, 0.1478, 0.4223]], "relaxed_in": "r²SCAN", "starting_structure": "a guess, made by putting other elements into another crystal's structure, with its cell estimated from like compounds, by learned potentials and a fit to DFT's volumes"}, "values": {"refractive_index_at_long_wavelengths": 1.95, "electronic_permittivity": 3.81, "refractive_index_at_589_nm": 2.11, "refractive_index_at_589_nm_by_polarisation": {"across c": 2.1, "along c": 2.13}, "birefringence_at_long_wavelengths": 0.014, "birefringence_at_589_nm": 0.024, "abbe_number": null, "onset_of_direct_absorption_at_1_per_μm_eV": 2.7, "onset_above_band_gap_eV": 0.29, "onset_of_direct_absorption_at_10_per_μm_eV": 2.77, "direct_absorption_at_589_nm_per_μm": 0, "efficiency_of_an_ideal_solar_cell_0.5_μm_thick_by_direct_absorption_percent": 8.7}, "ground_state": {"method": "r²SCAN", "program": "dft", "energy_above_hull_meV_per_atom": 7, "magnetic_order": "ferromagnetic", "kind_of_order_is_decided_in_this_method": false}, "notes_on_the_results": {"notes": ["Every transition is moved up by 0.91 eV, which makes the least direct gap 2.45 eV, as in HSE06. The band gap in HSE06 is 2.42 eV, and without phonons nothing is absorbed between the two.", "The transition across r²SCAN's least direct gap, at Γ, is forbidden or nearly so: its Kane energy 2|p|²/m is under 0.01 eV. The first transition at that point whose mean Kane energy is 1 eV or more lies 2.75 eV higher.", "Some polarisation reaches 1 per μm at 2.57 eV, and at 2.71 eV all of them do, a spread of 0.13 eV. By axis, it is first reached at 2.71 eV across c and 2.57 eV along c. In between, the strongest absorption falls back to 0.69 per μm, at 2.66 eV.", "Up to 9 eV, the mean ε₂, smoothed by 0.1 eV, has 5 peaks, of which the lowest in energy and the most prominent are 4.1 at 2.9 eV, 5.3 at 5.6 eV, 6.0 at 6.7 eV and 3.8 at 7.6 eV.", "The mean index rises by 0.2839 from 656 to 486 nm, for an Abbe number of 3.9, which doesn't count, since the crystal absorbs at or near those wavelengths.", "Sunlight (AM1.5G) offers 7.3 mA/cm² above the band gap of 2.42 eV, of which a film 500 nm thick on a mirror, with no reflection at its front, absorbs 4.5. With only the radiative loss of a perfect absorber with that gap, a film's efficiency would be 8.7%.", "The remaining notes are on the crystal's structure and ground state.", "The magnetic order is undecided, since the lowest states are too close to rank with confidence.", "The gap depends on the order: in r²SCAN and on the same k-points, another state, with opposed spins and no net moment, has a gap that is 0.07 eV wider."]}, "run_times": {"this_property": ["HSE06 single point with band energies (22 atoms, 3×3×3 k-mesh, bands at 3 k-points, spin-polarised): 9.6 min on 16 vCPUs (Intel Xeon).", "PBEsol+U single point, 2 runs (22 atoms, 9 k-points, spin-polarised): 28 to 34 s each on 4 vCPUs (Intel Xeon).", "PBEsol+U search for the lowest filling of the orbitals (22 atoms, 9 k-points, spin-polarised, light settings): 18 s on 4 vCPUs (Intel Xeon).", "HSE06 single point (22 atoms, 3×3×3 k-mesh, spin-polarised): 3.8 min on 16 vCPUs (AMD EPYC).", "r²SCAN single point with independent-particle optics, 2 runs (22 atoms, 108 k-points, spin-polarised): 1.7 min (1 k-point for the optics, 62 empty bands) and 42 min (121 empty bands, k·p interpolation between the k-points) on 16 vCPUs (Intel Xeon).", "Together these used 15 vCPU-hours."]}}